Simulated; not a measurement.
{"reaction": "ZnMe2(PH3) → ZnMe2 + PH3", "what": "Loss of PH3 from dimethyl(phosphine)zinc as a neutral molecule, in the gas", "ligands": {"Me": "methyl", "PH3": "phosphine"}, "about": "Each species is calculated as one uncharged molecule in vacuum, in its lowest form found, whatever its form in a real solid, liquid or vapour. Molecules are chosen to fill series, and some have never been made.", "series": ["Loss of L from ZnMe2L as a neutral molecule, in the gas", "Loss of PH3 from Zn(PH3)Z2 as a neutral molecule, in the gas"], "method": {"program": "Our DFT code, in Gaussian basis sets, with all electrons and scalar relativity (X2C).", "structures": "Shapes, conformers and spins were searched with the learned potential OrbMol-v2. The lowest few of each spin were then relaxed in PBE0-D3(BJ), which also gave the harmonic vibrations. That used x2c-TZVPPall on C and H, and the energies' basis on other atoms.", "energies": "Single points on those structures, each with a search for lower electronic states, in x2c-TZVPPall (quadruple zeta from K on) with added diffuse functions, and with no counterpoise correction. Open shells are unrestricted, and so is a singlet where that lowers it. Each species has the spin that is lowest in ωB97M-V, which is the main method. ωB97M(2) is a double hybrid.", "CCSD(T)": "On restricted Hartree–Fock orbitals, in x2c-TZVPPall, plus MP2's change on going to x2c-QZVPPall with added diffuse functions. Hf to Hg instead have cc-pwCVTZ-PP and cc-pwCVQZ-PP, with core potentials. The valence is correlated, with any shells just under it, and the rest is frozen. It isn't extrapolated to a complete basis.", "ωB97M-V in PySCF": "A repeat in a second code, PySCF, on the same structures, in def2-TZVPPD, which has core potentials beyond Kr and otherwise no relativity.", "thermal_terms": "An ideal gas at 1 bar, of rigid rotors with PBE0-D3(BJ)'s unscaled harmonic vibrations. The entropy of modes under about 100 cm⁻¹ is damped by Grimme's formula. Only one conformer counts, so entropies and free energies of floppy molecules are rough. All the methods share these terms, and the spin–orbit shift.", "charges_and_bond_orders": "Intrinsic charges and spin populations come from our DFT code's own form of intrinsic atomic orbitals, and bond orders are Wiberg–Mayer indices in similar orbitals.", "spin_orbit_coupling": "Only degenerate radicals' first-order lowering is counted, from their PBE0 orbitals, or for a free atom from our DFT code's built-in PBE atom."}, "check_against_measurements": "This reaction counts as unchecked, as the check had too few cases like it. On 25 measured binding enthalpies of neutral ligands (mostly CO on transition metals, and amines and ethers on group 13), ωB97M-V is off by a mean of 13 kJ/mol (12%), and misses the marks that were set beforehand.", "check_of_the_search": "Of 139 random reactions that were searched again, with 2.5 times the effort and other random starts, 0 of 263 species and 2 of 32 saddles came out over 4 kJ/mol lower. The largest fall in a barrier was 41 kJ/mol (13%). The reaction enthalpies moved by a mean of 0.1 kJ/mol (0.04%). That leaves out 1 whose repeat hadn't ended.", "products_less_reactants": {"enthalpy_at_298_K_kJ_per_mol": {"ωB97M-V": 6.4, "PBE0-D3(BJ)": 8.9, "r²SCAN-D4": 8.6, "ωB97M(2)": 6.3, "CCSD(T)": 6.7, "ωB97M-V in PySCF": 7.7}, "agreement": "The 6 values agree on its sign. They span 3 kJ/mol, or 41% of ωB97M-V's.", "its_parts_kJ_per_mol": {"ωB97M-V electronic energy": 11.5, "spin–orbit shift": 0.0, "PBE0-D3(BJ) zero-point energy": -3.1, "heating to 298 K": -2.0}, "PBE0-D3(BJ)_entropy_at_298_K_J_per_mol_K": 93, "ωB97M-V_Gibbs_energy_at_1_bar_kJ_per_mol": {"298 K": -21, "500 K": -43, "700 K": -65}, "D3(BJ)_dispersion's_part_of_PBE0's_value_kJ_per_mol": 8.0}, "the_broken_bond_in_PBE0-D3(BJ)": {"ligand": "PH3", "binds": "not bonded to the centre", "distances_Å": {"Zn–P": 3.104}, "bond_order": 0.04, "ligand's_intrinsic_charge_e": 0.01, "ligand's_Bader_charge_e": 0.03, "electronic_energy_to_part_the_unrelaxed_fragments_kJ_per_mol": 16, "their_relaxation_afterwards_kJ_per_mol": {"the rest": -2, "the ligand": 0}}, "ceilings_on_the_rate": {"method": "A rough ceiling, as no path was searched: the equilibrium constant, times the rate at which the two products would rejoin if every collision of hard spheres 5 Å across did so, and at most kT/h. A barrier to rejoining, a change of spin or the need to line up makes the real rate lower, perhaps by powers of ten. It's the forward rate alone, in the high-pressure limit, so a small molecule at a reactor's pressure can be far slower, and a surface far faster. The rates aren't checked against measurements, and an error of 10 kJ/mol changes one 8-fold at 300 °C. The methods share their entropies, whose error can be tenfold too, and isn't in the spread.", "200 °C": "In every method it's at the cap that kT/h sets, 10^13.0 per s, so the energies don't limit it.", "300 °C": "In every method it's at the cap that kT/h sets, 10^13.1 per s, so the energies don't limit it.", "400 °C": "In every method it's at the cap that kT/h sets, 10^13.1 per s, so the energies don't limit it."}, "species": [{"species": "ZnMe2(PH3)", "name": "dimethyl(phosphine)zinc", "formula": "C2H9PZn", "spin": "singlet", "starts_relaxed": {"by the learned potential": 32, "by DFT, until clearly higher": 4}, "in_PBE0-D3(BJ)": {"bonds_to_the_centre": [{"ligand": "Me", "count": 2, "distances_Å": {"Zn–C": 1.938}, "bond_order": 0.53, "relaxed_force_constant_N_per_m": 215, "ligand's_intrinsic_charge_e": -0.6}, {"ligand": "PH3", "count": 1, "binds": "not bonded to the centre", "distances_Å": {"Zn–P": 3.104}, "bond_order": 0.04, "ligand's_intrinsic_charge_e": 0.01}], "angles_degrees": {"C–Zn–C": [174]}, "centre's_charge_e": {"intrinsic": 1.19, "Bader": 0.82}, "dipole_moment_D": 1.57, "highest_filled_level_eV": -6.94, "orbital_gap_eV": 6.5, "zero_point_energy_kJ_per_mol": 250.6, "entropy_at_298_K_J_per_mol_K": 421, "strongest_harmonic_infrared_bands_[cm⁻¹,km/mol]": [[610, 43], [711, 146], [2417, 51], [2435, 60], [3116, 46]], "atoms_Å": "Zn 0.000 0.000 0.000; C -1.920 -0.206 0.166; H -2.298 0.265 1.076; H -2.440 0.252 -0.681; H -2.207 -1.260 0.198; C 1.906 0.313 0.021; H 2.217 0.864 -0.871; H 2.221 0.888 0.895; H 2.454 -0.633 0.028; P -0.305 -1.655 -2.608; H -1.392 -1.138 -3.355; H 0.354 -2.204 -3.737; H -0.974 -2.858 -2.276"}}, {"species": "ZnMe2", "name": "dimethylzinc", "formula": "C2H6Zn", "spin": "singlet", "starts_relaxed": {"by the learned potential": 16, "by DFT, until clearly higher": 1}, "in_PBE0-D3(BJ)": {"bonds_to_the_centre": [{"ligand": "Me", "count": 2, "distances_Å": {"Zn–C": 1.926}, "bond_order": 0.55, "relaxed_force_constant_N_per_m": 230, "ligand's_intrinsic_charge_e": -0.59}], "angles_degrees": {"C–Zn–C": [180]}, "centre's_charge_e": {"intrinsic": 1.17, "Bader": 0.82}, "dipole_moment_D": 0.0, "highest_filled_level_eV": -7.19, "orbital_gap_eV": 6.86, "zero_point_energy_kJ_per_mol": 184.7, "entropy_at_298_K_J_per_mol_K": 304, "strongest_harmonic_infrared_bands_[cm⁻¹,km/mol]": [[620, 48], [718, 102], [1207, 9], [3038, 32], [3121, 50]], "atoms_Å": "Zn 0.000 0.000 0.000; C 0.203 0.789 -1.746; H 0.843 1.673 -1.708; H 0.653 0.083 -2.448; H -0.763 1.095 -2.156; C -0.202 -0.788 1.746; H -1.200 -0.601 2.151; H -0.056 -1.871 1.712; H 0.525 -0.378 2.451"}}, {"species": "PH3", "name": "phosphine", "formula": "H3P", "smiles": "P", "spin": "singlet"}], "notes_on_the_results": {"remarks": ["In the lowest form found, PH3 is only loosely held, over 1.3 times the sum of the covalent radii from the centre."]}, "run_times": ["search over shapes, conformers and spins, with the learned potential OrbMol-v2, 3 runs (4 to 13 atoms): 8 to 38 s each on 4 vCPUs (AMD EPYC, Intel Xeon).", "PBE0-D3(BJ) relaxations and vibrations, in our DFT code, 3 runs (4 to 13 atoms): 8 to 241 s each on 4 vCPUs (AMD EPYC).", "single points in four functionals, with PBE0's charges and bond orders, in our DFT code, 3 runs (4 to 13 atoms): 8 to 113 s each on 4 vCPUs (AMD EPYC).", "CCSD(T) in a triple-zeta basis, and MP2 in a quadruple-zeta one, in our DFT code (13 atoms): 41 s on 16 vCPUs (AMD EPYC).", "CCSD(T) in a triple-zeta basis, and MP2 in a quadruple-zeta one, in our DFT code (9 atoms): 18 s on 8 vCPUs (AMD EPYC).", "CCSD(T) in a triple-zeta basis, and MP2 in a quadruple-zeta one, in our DFT code (4 atoms): 4 s on 4 vCPUs (AMD EPYC).", "PBE0-D3(BJ) single points of the two unrelaxed fragments, in our DFT code (9 atoms): 9 s on 4 vCPUs (AMD EPYC)."]}